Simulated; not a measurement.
{"formula": "Ba6Y3Cu9O20", "space_group": "P-1", "property": "relaxed structure and formation energy", "method": {"name": "r²SCAN", "program": "dft", "known_error": "On oxides and halides in our tests, it missed measured formation enthalpies by 0.07 eV per atom and volumes by 1% on average. Its competing phases and elements may have used any of our builds. Put on one zero, their energies agreed within 0.13 meV per atom in nine of ten, but about one magnetic run in fifty ended in another state."}, "notes": ["A learned potential took the relaxation's first steps, and DFT finished it. No distortion of lower symmetry was looked for, except any that an order of spins or orbitals brings, so the crystal may be unstable against one.", "The hull is built from a list of measured and predicted phases of these elements, in the same method. Most of those were relaxed by a learned potential and then loosely by DFT, which in a few left the potential's cell as it was.", "In our tests the cohesive energies of 22 transition metals missed by 0.4 eV per atom on average, and a compound carries its elements' errors in proportion.", "The states at the Fermi level are averaged over about 0.1 eV.", "A label such as Ba1 counts that element's sites, in the structure's order.", "The formation energy is relative to bcc Ba, hcp Y (ferromagnetic in r²SCAN, unlike the real metal; the moments lower that metal by about 40 meV per Y atom), fcc Cu and O₂ molecules.", "r²SCAN binds monovalent Cu in oxides too weakly against divalent Cu and the metal, by about 0.1 eV for each Cu atom in our test against measurement. So it makes Cu₂O unstable against CuO and Cu, though the real one is stable.", "Without a U, r²SCAN can turn an insulating oxide or halide with moments into a metal.", "r²SCAN can give a metal moments that are too large, or that the real one lacks, and can choose the wrong order."], "values": {"formation_energy_eV_per_atom": -2.076, "energy_above_hull_meV_per_atom": 12, "cohesive_energy_eV_per_atom": 5.14, "band_gap_eV": 0.0, "states_at_fermi_level_per_eV_per_atom": 0.14, "unenhanced_sommerfeld_coefficient_mJ_per_K2_per_mol_of_atoms": 0.32, "density_g_per_cm3": 6.27, "volume_Å3_per_atom": 13.82, "magnetic_order": "ferrimagnetic", "kind_of_order_is_decided_in_this_method": true, "net_moment_μB_per_formula_unit": 0.17, "dimensions_of_bonding": 3, "is_polar": false, "nearest_neighbours_Å": {"Cu–O": 1.8, "Y–O": 2.38, "Ba–O": 2.71}, "neighbours": {"Ba1 and Ba2": "9 O at 2.71 to 2.98 Å", "Ba3": "10 O at 2.75 to 3.01 Å", "Y1 and Y2": "8 O at 2.38 to 2.43 Å [YO₈ cube]", "Cu1": "4 O (2 at 1.86 and 2 at 1.90 Å) [CuO₄ square]", "Cu2, Cu3 and Cu5": "5 O (4 at 1.92 to 1.97 and 1 at 2.37 to 2.49 Å) [CuO₅ square pyramid]", "Cu4": "3 O (2 at 1.80 and 1 at 1.87 Å) [CuO₃, flat, with angles of 99 and 163°]", "O1, O3, O4, O6, O9 and O10": "2 Cu at 1.92 to 1.97 Å (168 to 170° apart), 2 Y at 2.38 to 2.43 Å and 2 Ba at 2.85 to 3.01 Å", "O2, O5 and O8": "2 Cu (1 at 1.80 to 1.86 and 1 at 2.37 to 2.49 Å) and 4 Ba at 2.71 to 2.85 Å", "O7": "2 Cu at 1.87 and 1.90 Å (178° apart) and 4 Ba (1 at 2.88, 1 at 2.89 and 2 at 2.91 Å)"}, "shortest_distances_of_other_pairs_Å": {"Y–Cu": 3.16, "Cu–Cu": 3.23, "Ba–Cu": 3.33, "Ba–Y": 3.63, "Ba–Ba": 3.75, "Y–Y": 3.82}, "lowest_mixture_of_other_formulas": [{"formula": "Ba2YCu4O8", "space_group": "Cmmm", "share_of_atoms": 0.526, "formation_energy_eV_per_atom": -1.899, "structure_is_from": "the Materials Project"}, {"formula": "Ba2YCu3O6", "space_group": "P4/mmm", "share_of_atoms": 0.232, "formation_energy_eV_per_atom": -2.131, "structure_is_from": "the Materials Project"}, {"formula": "Ba4YCu3O9", "space_group": "Pm-3n", "share_of_atoms": 0.179, "formation_energy_eV_per_atom": -2.271, "structure_is_from": "the Materials Project"}, {"formula": "BaY2CuO5", "space_group": "Pnma", "share_of_atoms": 0.063, "formation_energy_eV_per_atom": -2.987, "structure_is_from": "the Materials Project"}], "energy_above_that_mixture_meV_per_atom": 12}, "structure": {"cell": {"a": 5.458, "b": 8.583, "c": 12.36, "alpha": 74.02, "beta": 77.49, "gamma": 72.55}, "sites": [["Ba", "2i", 0.1105, 0.1085, 0.6913], ["Ba", "2i", 0.238, 0.2365, 0.308], ["Ba", "2i", 0.4385, 0.4384, 0.6843], ["Y", "1a", 0, 0, 0], ["Y", "2i", 0.334, 0.334, 0.9982], ["Cu", "1g", 0, 0.5, 0.5], ["Cu", "2i", 0.12, 0.62, 0.1399], ["Cu", "2i", 0.2103, 0.7129, 0.8627], ["Cu", "2i", 0.3548, 0.8222, 0.5002], ["Cu", "2i", 0.452, 0.9549, 0.1376], ["O", "2i", 0.0396, 0.5402, 0.8791], ["O", "2i", 0.053, 0.5527, 0.3419], ["O", "2i", 0.1271, 0.1271, 0.1196], ["O", "2i", 0.2097, 0.2072, 0.8762], ["O", "2i", 0.2573, 0.7926, 0.6516], ["O", "2i", 0.2919, 0.7931, 0.1211], ["O", "2i", 0.3225, 0.3345, 0.5001], ["O", "2i", 0.3575, 0.8942, 0.3489], ["O", "2i", 0.3734, 0.8738, 0.8788], ["O", "2i", 0.4606, 0.4583, 0.1224]], "relaxed_in": "r²SCAN", "before_relaxation": {"source": "a calculated one from the Materials Project", "space_group": "P-1", "cell": {"a": 5.508, "b": 8.66, "c": 12.465, "alpha": 74.01, "beta": 77.52, "gamma": 72.68}, "sites": [["Ba", "2i", 0.1093, 0.1101, 0.6885], ["Ba", "2i", 0.235, 0.2357, 0.3116], ["Ba", "2i", 0.4396, 0.4394, 0.6815], ["Y", "1a", 0, 0, 0], ["Y", "2i", 0.3333, 0.3332, 0.9994], ["Cu", "1g", 0, 0.5, 0.5], ["Cu", "2i", 0.1189, 0.6187, 0.1434], ["Cu", "2i", 0.2127, 0.7143, 0.8579], ["Cu", "2i", 0.3567, 0.8226, 0.5], ["Cu", "2i", 0.4512, 0.953, 0.1424], ["O", "2i", 0.0402, 0.5405, 0.8793], ["O", "2i", 0.0533, 0.5533, 0.3401], ["O", "2i", 0.126, 0.1267, 0.1208], ["O", "2i", 0.2074, 0.2065, 0.8783], ["O", "2i", 0.26, 0.7938, 0.6525], ["O", "2i", 0.2927, 0.7931, 0.1207], ["O", "2i", 0.3194, 0.337, 0.5], ["O", "2i", 0.3616, 0.8955, 0.3475], ["O", "2i", 0.3735, 0.8734, 0.8787], ["O", "2i", 0.4599, 0.4584, 0.1215]]}}, "notes_on_the_results": {"notes": ["Through their 9 O, Ba1 and Ba2 each share faces with 4 Ba, 1 Y and 4 Cu, edges with 2 Cu, and corners with 6 Ba, 4 Y and 2 Cu. Through its 10 O, Ba3 shares faces with 4 Ba, 1 Y and 4 Cu, edges with 1 Ba and 4 Cu, and corners with 6 Ba and 4 Y. Through its 8 O, each Y shares faces with 2 Ba, edges with 4 Y and 8 Cu, and corners with 8 Ba. Through its 4 O, Cu1 shares edges with 8 Ba, and corners with 4 Cu (Cu–O–Cu 178 to 180°). Through their 5 O, Cu2, Cu3 and Cu5 each share faces with 4 Ba, edges with 4 Y, and corners with 5 Cu (Cu–O–Cu 168 to 180°). Through its 3 O, Cu4 shares edges with 4 Ba, and corners with 4 Ba and 3 Cu (Cu–O–Cu 168 to 178°).", "Another structure of this formula, one from OQMD in space group Pmmm, lies 7 meV per atom below the crystal. That structure has a formation energy of −2.082 eV per atom and 13.7 Å³ per atom, and is listed with 38 atoms in its primitive cell. On its own mesh of k-points, that structure's gap is zero in r²SCAN (a full calculation may find another magnetic order, and a gap that differs by about 1 eV)."]}, "run_times": {"relaxation_and_ground_state": ["The learned potential PET-MAD, first guess at the structure, which DFT may not use (38 atoms): 14 s on 4 vCPUs (AMD EPYC).", "r²SCAN single point, 2 runs (38 atoms, spin-polarised): 4.7 min (40 k-points, light settings) and 5.6 min (24 k-points) on 16 vCPUs (AMD EPYC).", "r²SCAN single point, 2 runs (76 atoms, spin-polarised, light settings): 22 min (20 k-points) and 23 min (24 k-points) on 32 vCPUs (Intel Xeon).", "r²SCAN relaxation, 3 runs (spin-polarised): from 95 s (38 atoms, 100 k-points, 5 steps) to 5.4 min (76 atoms, 42 k-points, 8 steps) on 16 vCPUs (AMD EPYC), summing to 8.9 min.", "r²SCAN single point, 20 runs: from 16 s (38 atoms, 40 k-points, spin-polarised, light settings) to 3.4 min (76 atoms, 96 k-points, spin-polarised) on 16 vCPUs, summing to 19 min.", "r²SCAN single point with band energies, 2 runs (76 atoms, 96 k-points, spin-polarised): 8.4 min (bands at 140 k-points) and 18 min (bands at 83 k-points) on 16 vCPUs.", "Together these used 42 vCPU-hours."]}}